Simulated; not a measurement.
{"formula": "Ag2In2SiSe6", "space_group": "Cc", "property": "Seebeck coefficient against doping and temperature", "of": {"carriers": "holes"}, "method": {"name": "Boltzmann equation at a constant relaxation time, on HSE06's bands with spin–orbit coupling, as our own script fitted them to its levels and r²SCAN's", "program": "The DFT code and BoltzTraP2 26.3.1", "known_error": "In our tests on 16 doped crystals with gaps under 1 eV in r²SCAN, it missed 66 measured coefficients by 20 μV/K in the median, and nine in ten by under 70. Our checks add no k-points between the lines that a note describes, so a value can occasionally be off by several times what they show, above all where many bands cross near an edge, as in a supercell."}, "notes": ["Each mass is that of one parabolic band with as many holes and the same conductivity or Seebeck coefficient.", "The values without an axis are for grains of all orientations side by side. In so low a symmetry the axes are the conductivity's principal ones, which are found anew at each doping and temperature.", "While one sign of carrier conducts, the coefficient depends on how the relaxation time changes with energy, and not on its length. The second set of values has scattering in proportion to the density of states, which in doped crystals missed measurements by more, nearly always falling short, and sometimes had the wrong sign.", "Doping only moves the Fermi level in the static crystal's bands, which is crude at 10²¹ per cm³. Phonon drag and polarons are left out, and whether the crystal can be so doped or so heated isn't calculated.", "The remaining notes are on the crystal's structure and ground state.", "r²SCAN+rVV10 puts Cu's and Ag's filled d levels too high, so such a compound's gap is typically 0.6 to 1.1 eV too narrow, and can close."], "structure": {"cell": {"a": 12.702, "b": 7.45, "c": 12.642, "beta": 109.45}, "sites": [["Ag", "4a", 0, 0.0918, 0], ["Ag", "4a", 0.2013, 0.2931, 0.6633], ["In", "4a", 0.0198, 0.4047, 0.3087], ["In", "4a", 0.3376, 0.0598, 0.0079], ["Si", "4a", 0.2723, 0.2356, 0.25], ["Se", "4a", 0.0107, 0.2617, 0.494], ["Se", "4a", 0.1962, 0.0058, 0.8043], ["Se", "4a", 0.1976, 0.2674, 0.0619], ["Se", "4a", 0.2285, 0.4796, 0.335], ["Se", "4a", 0.392, 0.2391, 0.6214], ["Se", "4a", 0.4598, 0.2466, 0.2946]], "relaxed_in": "r²SCAN+rVV10", "starting_structure": "a calculated one from the Materials Project"}, "values": {"net_doping_per_cm3": [1e+18, 1e+19, 1e+20, 1e+21], "seebeck_coefficient_microvolt_per_K": {"300 K": [507, 313, 154, 70], "600 K": [650, 453, 267, 120], "900 K": [722, 525, 330, 156]}, "seebeck_coefficient_with_scattering_by_density_of_states_microvolt_per_K": {"300 K": [432, 237, 66, 7], "600 K": [541, 344, 156, 38], "900 K": [598, 419, 227, 76]}, "seebeck_coefficient_by_axis_microvolt_per_K": {"best conducting": {"300 K": [500, 306, 144, 65], "600 K": [641, 444, 259, 122], "900 K": [723, 526, 333, 167]}, "second": {"300 K": [506, 312, 151, 61], "600 K": [636, 438, 252, 114], "900 K": [704, 506, 313, 149]}, "third": {"300 K": [534, 341, 192, 92], "600 K": [703, 506, 316, 126], "900 K": [751, 554, 355, 148]}}, "conductivity_over_relaxation_time_1e18_per_ohm_m_s": {"300 K": [0.028, 0.27, 2.4, 16], "600 K": [0.02, 0.2, 1.9, 14], "900 K": [0.015, 0.15, 1.5, 12]}, "conductivity_over_relaxation_time_by_axis_1e18_per_ohm_m_s": {"best conducting": {"300 K": [0.038, 0.37, 3.2, 19], "600 K": [0.025, 0.25, 2.3, 16], "900 K": [0.019, 0.19, 1.8, 15]}, "second": {"300 K": [0.035, 0.35, 3.1, 18], "600 K": [0.024, 0.24, 2.2, 16], "900 K": [0.017, 0.17, 1.6, 13]}, "third": {"300 K": [0.01, 0.1, 0.97, 11], "600 K": [0.01, 0.1, 1.0, 9.6], "900 K": [0.0096, 0.096, 0.95, 8.2]}}, "undoped_seebeck_coefficient_microvolt_per_K": {"900 K": -641}, "undoped_seebeck_coefficient_with_scattering_by_density_of_states_microvolt_per_K": {"900 K": -781}, "undoped_seebeck_coefficient_by_axis_microvolt_per_K": {"best conducting": {"900 K": -667}, "second": {"900 K": -677}, "third": {"900 K": -574}}, "undoped_conductivity_over_relaxation_time_1e18_per_ohm_m_s": {"900 K": 0.00097}, "undoped_conductivity_over_relaxation_time_by_axis_1e18_per_ohm_m_s": {"best conducting": {"900 K": 0.001}, "second": {"900 K": 0.00096}, "third": {"900 K": 0.00092}}, "undoped_carriers_of_each_sign_per_cm3": {"900 K": 6700000000000000.0}, "fermi_level_below_the_valence_band_top_eV": {"300 K": [-0.09, -0.02, 0.05, 0.19], "600 K": [-0.25, -0.13, 0.0, 0.16], "900 K": [-0.45, -0.27, -0.09, 0.13]}, "conductivity_mass_in_electron_masses": {"300 K": [1.0, 1.0, 1.2, 1.8], "600 K": [1.4, 1.4, 1.5, 2.0], "900 K": [1.9, 1.9, 1.9, 2.3]}, "seebeck_mass_in_electron_masses": {"300 K": [1.1, 1.1, 1.4, 2.4], "600 K": [1.7, 1.7, 1.8, 2.2], "900 K": [2.0, 2.0, 2.0, 2.2]}, "highest_power_factor_over_relaxation_time_1e10_W_per_m_K2_s": {"300 K": 8.4, "600 K": 20, "900 K": 29}, "doping_at_that_power_factor_per_cm3": {"300 K": 6e+20, "600 K": 7e+20, "900 K": 9e+20}, "seebeck_coefficient_at_that_power_factor_microvolt_per_K": {"300 K": 88, "600 K": 142, "900 K": 164}, "with_a_coefficient_of_at_least_100_microvolt_per_K": {"highest_power_factor_over_relaxation_time_1e10_W_per_m_K2_s": {"300 K": 8.1}, "doping_at_that_power_factor_per_cm3": {"300 K": 4e+20}, "seebeck_coefficient_at_that_power_factor_microvolt_per_K": {"300 K": 101}}, "gap_of_these_bands_eV": 1.41}, "ground_state": {"method": "r²SCAN+rVV10", "program": "dft", "energy_above_hull_meV_per_atom": 0, "magnetic_order": "none"}, "notes_on_the_results": {"notes": ["The bands are r²SCAN's, corrected by a fit to HSE06's own levels at 34 k-points. Near the edges the fit misses a point that is left out of it by about 2 meV, on average.", "The bands have a gap of 1.41 eV, against a gap of 0.88 eV in r²SCAN with spin–orbit coupling.", "Within 0.3 eV of their top, the valence bands have maxima at Γ (one valley), at Γ (one valley, 0.10 eV lower), at Γ (one valley, 0.19 eV lower) and at a point near k = (0, 0.07, 0) (2 valleys, in one spin–orbit branch, 0.30 eV lower). Here k is in the reciprocal axes of the conventional cell. Valleys with a barrier of under 15 meV between them count as one. Where the coupling parts the spins, a valley that is named for a point may lie beside it. Where two bands cross, the interpolation can make the crossing look like a valley.", "The sums count the calculated bands' states within 1.2 eV of the band edges, with BoltzTraP2's limit on the Fermi function's argument (fd._FD_XMAX) set to 60. For the second set, our script finds the mean squared velocity at each energy in bins of 0.005 meV, on up to eight randomly shifted k-meshes.", "BoltzTraP2 interpolated the bands from 378 k-points that symmetry leaves distinct, and misses further points near the edges by about 2 meV. The crystal's lattice planes lie up to 11.9 Å apart, so each k-point near a band edge was put on a line of 12 across the zone, at right angles to those planes. As a check, the sums were repeated with lines of half as many, and with a Fourier series that is smoother from one line to the next, each time with other random shifts. That changes the given tables of Seebeck coefficients and conductivities by 2% or less, with a coefficient's size taken as at least 86 μV/K and at most 500.", "At 900 K and light doping, the undoped crystal's own electrons and holes shrink the second set's values. Those values then hang on the gap.", "The undoped values hang on the gap, and the coefficient above all on the assumption that electrons and holes have the same relaxation time. At 900 K they hold only for a perfect crystal, since a real one's defects can outnumber so few carriers. At 300 and 600 K so few carriers cross the gap that they aren't given.", "The highest power factor is sought among the dopings of 10¹⁷ to 10²¹ per cm³ that give the coefficient the carriers' own sign, and leave the Fermi level within 0.5 eV of the gap. At 300 K its coefficient is under 100 μV/K in size, so the carriers' own conduction of heat would leave a poor thermoelectric."]}, "run_times": {"this_property": ["r²SCAN single point (22 atoms, 18 k-points): 30 s on 4 vCPUs (AMD EPYC).", "r²SCAN single point (22 atoms, 75 k-points): 29 s on 16 vCPUs (AMD EPYC).", "r²SCAN single point with band energies, 2 runs (22 atoms, 48 k-points): 23 s (bands at 5 k-points) and 72 s (bands at 87 k-points) on 16 vCPUs (AMD EPYC).", "r²SCAN+SOC single point with band energies, 6 runs (22 atoms, 32 k-points): from 72 s (bands at 32 k-points) to 3.8 min (bands at 33 k-points) on 16 vCPUs, summing to 12 min.", "Gaussian-process model of a hybrid's correction to the bands, 3 runs: 1 s each on 4 vCPUs (AMD EPYC), summing to 3 s.", "HSE06+SOC single point with band energies, 5 runs (22 atoms, 9 k-points, bands at 6 k-points, light settings): 4.3 to 9.6 min each on 32 vCPUs (Intel Xeon), summing to 32 min.", "r²SCAN+SOC single point with band energies, 6 runs (22 atoms, 32 k-points): from 2.2 min to 8.2 min (both of those: bands at 45 k-points) on 16 vCPUs (Intel Xeon), summing to 23 min.", "BoltzTraP2, band interpolation and Boltzmann transport, 3 runs (22 atoms, 26 bands): from 12 s to 17 s (both of those: 378 irreducible k-points) on 4 vCPUs (AMD EPYC), summing to 42 s.", "BoltzTraP2, band interpolation and search for valleys (22 atoms, 26 bands, 115 irreducible k-points): 2 s on 4 vCPUs (AMD EPYC).", "Together these used 27 vCPU-hours."]}}